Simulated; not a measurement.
{"formula": "K3CaV2O8", "space_group": "C2/m", "property": "refractive index and optical absorption", "method": {"name": "r²SCAN by independent particles, moved to HSE06's gap, without excitons, local fields, phonons or spin–orbit coupling", "program": "dft", "known_error": "We have no test on magnets, and in our tests on 54 other crystals with direct gaps over 1.2 eV, it missed the refractive index measured below the gap by 3% on average."}, "notes": ["In a magnet one shift for all transitions is crude, and those within an ion's own shell, which colour many such crystals, are missing.", "The onsets share the error of HSE06's gap. We have no test on such magnets, and in our tests on 44 magnetic insulators of 3d metals HSE06 missed the measured gap by 0.7 eV on average.", "The remaining notes are on the crystal's structure and ground state.", "Where the moments lie on non-metals, the gap in r²SCAN can be far narrower than a hybrid functional's.", "r²SCAN can choose the wrong magnetic order, or give one to a crystal that really has none."], "caution": "The crystal's structure or ground state is in some doubt; see the notes after the results.", "structure": {"cell": {"a": 10.201, "b": 5.901, "c": 7.507, "beta": 96.76}, "sites": [["K", "2a", 0, 0, 0], ["K", "4i", 0.3298, 0, 0.3258], ["Ca", "2c", 0, 0, 0.5], ["V", "4i", 0.3466, 0, 0.7687], ["O", "4i", 0.1796, 0, 0.7277], ["O", "4i", 0.3901, 0, 0.0008], ["O", "8j", 0.0951, 0.2653, 0.3283]], "relaxed_in": "r²SCAN", "starting_structure": "a calculated one from the Alexandria database"}, "values": {"refractive_index_at_long_wavelengths": 1.9, "electronic_permittivity": 3.61, "refractive_index_at_589_nm": 2.05, "refractive_index_at_589_nm_by_polarisation": {"along b": 1.86, "at 17° from c": 1.86, "at 23° from a": 2.39}, "birefringence_at_long_wavelengths": 0.274, "birefringence_at_589_nm": 0.532, "abbe_number": null, "onset_of_direct_absorption_at_1_per_μm_eV": 2.61, "onset_above_band_gap_eV": 0.04, "onset_of_direct_absorption_at_10_per_μm_eV": 2.74, "direct_absorption_at_589_nm_per_μm": 0, "efficiency_of_an_ideal_solar_cell_0.5_μm_thick_by_direct_absorption_percent": 9.8}, "ground_state": {"method": "r²SCAN", "program": "dft", "energy_above_hull_meV_per_atom": 50, "magnetic_order": "antiferromagnetic", "kind_of_order_is_decided_in_this_method": false}, "notes_on_the_results": {"notes": ["Every transition is moved up by 1.10 eV, which makes the least direct gap 2.58 eV, as in HSE06. That is also its band gap, to within 0.02 eV.", "The transition across r²SCAN's least direct gap is weak: its Kane energy 2|p|²/m is 0.02 eV, as a mean over polarisations. No transition at that point up to 3.0 eV higher has a mean Kane energy of 1 eV.", "Some polarisation reaches 1 per μm at 2.58 eV, and at 2.82 eV all of them do, a spread of 0.24 eV. The first polarisation lies along b and the last at 24° from c, 90° apart.", "Up to 10 eV, the mean ε₂, smoothed by 0.1 eV, has 6 peaks, of which the lowest in energy and the most prominent are 4.2 at 2.9 eV, 4.5 at 5.8 eV, 3.6 at 7.2 eV and 4.1 at 8.9 eV.", "The mean index rises by 0.3161 from 656 to 486 nm, for an Abbe number of 3.3, which doesn't count, since the crystal absorbs at or near those wavelengths.", "Sunlight (AM1.5G) offers 5.4 mA/cm² above the band gap of 2.57 eV, of which a film 500 nm thick on a mirror, with no reflection at its front, absorbs 4.7. With only the radiative loss of a perfect absorber with that gap, a film's efficiency would be 9.8%.", "The remaining notes are on the crystal's structure and ground state.", "The crystal's relaxation began in space group P-3m1 with 14 atoms in the primitive cell, and didn't keep that symmetry.", "The magnetic order is undecided, since the lowest states are too close to rank with confidence.", "The gap depends on the order: in r²SCAN and on the same k-points, another state, with a net moment of 1.0 μB per formula unit, has a gap that is 0.18 eV narrower.", "Against the structure on which the magnetic orders were first compared, the lowest one's relaxation strains the crystal by up to 7.1% and shifts atoms by up to 0.59 Å."]}, "run_times": {"this_property": ["HSE06 single point with band energies (28 atoms, 24 k-points, bands at 3 k-points, spin-polarised): 83 s on 16 vCPUs (Intel Xeon).", "r²SCAN single point with independent-particle optics (28 atoms, 144 k-points, 233 bands, k·p interpolation between the k-points, spin-polarised): 2.8 min on 16 vCPUs (Intel Xeon).", "r²SCAN single point with independent-particle optics (28 atoms, 144 k-points, 1 k-point for the optics, 67 empty bands, spin-polarised): 84 s on 16 vCPUs (Intel Xeon).", "Together these used 90 vCPU-minutes."]}}